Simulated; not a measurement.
{"formula": "NaIn(TeO3)2", "space_group": "Pbca", "property": "relaxed structure and ground state", "method": {"name": "LAK", "program": "VASP 6.6.1", "in_general": "The crystal is relaxed with density functional theory in VASP, a plane-wave PAW code, using LAK, a meta-GGA functional, with spin. DFT starts from a learned potential's guess (PET-MAD or PET-OMat) where that lies near the starting structure, and from the starting structure too where the guess goes far. A few collinear magnetic orders are tried wherever a moment survives, and the relaxation keeps the starting symmetry unless such an order lowers it. All this is at 0 K, for perfectly ordered crystals, without zero-point energy, spin–orbit coupling, a Hubbard U or long-range dispersion forces. VASP gives the energies, forces and stresses, and our own optimiser moves the atoms and the cell, with the stress corrected for the finite cutoff."}, "structure": {"cell": {"a": 8.486, "b": 13.801, "c": 10.655}, "sites": [["Na", "8c", 0.0985, 0.1444, 0.2699], ["In", "8c", 0.2041, 0.0135, 0.004], ["Te", "8c", 0.0276, 0.0792, 0.7163], ["Te", "8c", 0.1571, 0.7455, 0.0177], ["O", "8c", 0.0003, 0.5127, 0.6273], ["O", "8c", 0.0999, 0.7341, 0.6837], ["O", "8c", 0.1044, 0.5325, 0.1327], ["O", "8c", 0.161, 0.168, 0.0482], ["O", "8c", 0.182, 0.5527, 0.8311], ["O", "8c", 0.2336, 0.1382, 0.4785]], "relaxed_in": "LAK", "starting_structure": "a measured one from the Crystallography Open Database", "before_relaxation": {"space_group": "Pbca", "cell": {"a": 8.265, "b": 13.568, "c": 10.673}, "sites": [["Na", "8c", 0.1225, 0.145, 0.2648], ["In", "8c", 0.2052, 0.013, 0.0023], ["Te", "8c", 0.0307, 0.0799, 0.7187], ["Te", "8c", 0.1513, 0.7446, 0.0192], ["O", "8c", 0.0008, 0.5136, 0.6263], ["O", "8c", 0.1062, 0.7336, 0.6857], ["O", "8c", 0.1076, 0.533, 0.1338], ["O", "8c", 0.1596, 0.1678, 0.0417], ["O", "8c", 0.1824, 0.5548, 0.8313], ["O", "8c", 0.2391, 0.139, 0.4761]]}}, "values": {"volume_Å3_per_atom": 15.6, "density_g_per_cm3": 5.21, "formation_energy_eV_per_atom": -1.549, "band_gap_eV": 3.66, "least_direct_gap_eV": 3.66, "magnetic_order": "none"}, "measured": ["Measured at 298 K: a = 8.265 Å, b = 13.568 Å and c = 10.673 Å (Bae et al., Inorganic Chemistry, 2014; COD 4341254). The relaxed volume is 4.3% larger. In the measured cell, the relaxed fractional coordinates put every atom within 0.21 Å of its measured place."], "notes_on_the_results": {"notes": ["Relaxed NaIn(TeO₃)₂: space group Pbca, 80 atoms in the primitive cell, 15.60 Å³ per atom, 5.21 g/cm³", "Neighbours: Na has 7 O at 2.43 to 3.19 Å [1 more O at 3.30 Å]. In has 6 O at 2.14 to 2.23 Å [InO₆ octahedron, angles 76 to 104°]. Te1 and Te2 have 3 O at 1.86 to 1.92 Å [TeO₃ trigonal pyramid]. O1 has 1 Te at 1.92 Å, 2 In at 2.20 and 2.23 Å and 1 Na at 2.78 Å. O2 has 1 Te at 1.86 Å and 2 Na at 2.43 and 3.19 Å. O3, O4 and O6 have 1 Te at 1.90 to 1.91 Å, 1 In at 2.14 to 2.21 Å and 1 Na at 2.44 to 2.54 Å. O5 has 1 Te at 1.89 Å, 1 In at 2.15 Å (Te–O–In 135°) and 1 Na at 2.89 Å. The shortest Na–Te distance is 3.27 Å, Na–In 3.48 Å and In–In 3.49 Å.", "Formation energy: −1.549 eV per atom, from bcc Na (space group Im-3m), tetragonal In (space group I4/mmm), trigonal Te (space group P3_121) and O₂ molecules.", "Magnetism: no moments survive from a start with parallel spins.", "Band gap (LAK): 3.66 eV, direct, at Γ."]}, "run_times": {"this_calculation": ["The learned potential PET-MAD, first guess at the structure, which DFT may not use (80 atoms): 17 s on 4 vCPUs (AMD EPYC).", "VASP, LAK single point, 2 runs (80 atoms): 42 min (24 k-points) and 57 min (8 k-points, spin-polarised, light settings) on 16 vCPUs.", "The learned potential PET-OMat, finite-difference Hessian to precondition DFT's relaxation (80 atoms): 15 s on 4 vCPUs (Intel Xeon).", "VASP, LAK relaxation (80 atoms, 8 k-points, 7 steps): 87 min on 32 vCPUs (Intel Xeon).", "VASP, LAK single point with band energies (80 atoms, 12 k-points, bands at 57 k-points): 2.6 h on 16 vCPUs (Intel Xeon).", "Together these used 115 vCPU-hours."]}}